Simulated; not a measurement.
{"formula": "La5Rh4Si10", "space_group": "P4/mbm", "property": "relaxed structure and formation energy", "method": {"name": "r²SCAN", "program": "dft", "known_error": "On alloys and other crystals with few anions or none in our tests, it missed measured formation enthalpies by 0.05 eV per atom and volumes by 1.5% on average. Its competing phases and elements may have used any of our builds. Put on one zero, their energies agreed within 0.13 meV per atom in nine of ten, but about one magnetic run in fifty ended in another state."}, "notes": ["A learned potential took the relaxation's first steps, and DFT finished it. No distortion of lower symmetry was looked for, except any that an order of spins or orbitals brings, so the crystal may be unstable against one.", "The hull is built from a list of measured and predicted phases of these elements, in the same method. Most of those were relaxed by a learned potential and then loosely by DFT, which in a few left the potential's cell as it was.", "In our tests the cohesive energies of 22 transition metals missed by 0.4 eV per atom on average, and a compound carries its elements' errors in proportion.", "The states at the Fermi level are averaged over about 0.1 eV.", "A label such as La1 counts that element's sites, in the structure's order.", "The formation energy is relative to double hcp La, fcc Rh and diamond Si.", "Our list of phases has no other structure of this formula, so none was compared."], "values": {"formation_energy_eV_per_atom": -0.798, "energy_above_hull_meV_per_atom": 160, "cohesive_energy_eV_per_atom": 5.43, "band_gap_eV": 0.0, "states_at_fermi_level_per_eV_per_atom": 0.48, "unenhanced_sommerfeld_coefficient_mJ_per_K2_per_mol_of_atoms": 1.12, "density_g_per_cm3": 6.18, "volume_Å3_per_atom": 19.62, "magnetic_order": "none", "dimensions_of_bonding": 3, "is_polar": false, "nearest_neighbours_Å": {"Rh–Si": 2.39, "Si–Si": 2.44, "La–Si": 3.04}, "neighbours": {"La1": "12 Si (8 at 3.10 and 4 at 3.34 Å) and 4 Rh at 3.16 Å", "La2": "10 Si (2 at 3.17, 4 at 3.24 and 4 at 3.34 Å), 4 Rh at 3.39 Å and 3 La (1 at 3.85 and 2 at 3.87 Å)", "La3": "8 Si (2 at 3.04, 4 at 3.07 and 2 at 3.18 Å), 4 Rh at 3.18 Å and 3 La (1 at 3.85 and 2 at 3.87 Å)", "Rh": "5 Si at 2.39 to 2.59 Å and 5 La (1 at 3.16, 2 at 3.18 and 2 at 3.39 Å)", "Si1": "1 Si at 2.44 Å, 2 Rh at 2.55 Å and 6 La (2 at 3.04 and 4 at 3.24 Å)", "Si2": "2 Rh at 2.39 and 2.59 Å, 1 Si at 2.55 Å and 5 La (2 at 3.07 and 3 at 3.34 Å) [2 more Si at 2.96 Å]", "Si3": "2 Rh at 2.46 Å (128° apart), 4 Si (2 at 2.96 and 2 at 3.06 Å) and 4 La (2 at 3.10, 1 at 3.17 and 1 at 3.18 Å)"}, "lowest_mixture_of_other_formulas": [{"formula": "La2RhSi3", "space_group": "P6/mmm", "share_of_atoms": 0.474, "formation_energy_eV_per_atom": -0.989, "structure_is_from": "the Materials Project"}, {"formula": "LaRhSi3", "space_group": "I4mm", "share_of_atoms": 0.263, "formation_energy_eV_per_atom": -0.863, "structure_is_from": "the Materials Project"}, {"formula": "La2Rh3Si5", "space_group": "Ibam", "share_of_atoms": 0.263, "formation_energy_eV_per_atom": -0.997, "structure_is_from": "the Materials Project"}], "energy_above_that_mixture_meV_per_atom": 160}, "structure": {"cell": {"a": 12.974, "c": 4.43}, "sites": [["La", "2a", 0, 0, 0], ["La", "4h", 0.1105, 0.6105, 0.5], ["La", "4h", 0.3204, 0.8204, 0.5], ["Rh", "8i", 0.022, 0.2425, 0], ["Si", "4g", 0.4336, 0.9336, 0], ["Si", "8i", 0.1579, 0.7972, 0], ["Si", "8j", -0.0109, 0.1665, 0.5]], "relaxed_in": "r²SCAN", "before_relaxation": {"source": "a guess, made by putting other elements into a known structure and scaling its cell", "space_group": "P4/mbm", "cell": {"a": 13.019, "c": 4.314}, "sites": [["La", "2a", 0, 0, 0], ["La", "4h", 0.1138, 0.6138, 0.5], ["La", "4h", 0.3249, 0.8249, 0.5], ["Rh", "8i", 0.0202, 0.2452, 0], ["Si", "4g", 0.4343, 0.9343, 0], ["Si", "8i", 0.1631, 0.7989, 0], ["Si", "8j", 0.0008, 0.1559, 0.5]]}}, "notes_on_the_results": {"notes": ["No lower state came from starting with parallel or opposed spins."]}, "run_times": {"relaxation_and_ground_state": ["The learned potential PET-MAD, first guess at the structure, which DFT may not use (38 atoms): 8 s on 4 vCPUs (Intel Xeon).", "r²SCAN single point, 2 runs (38 atoms): 26 s (40 k-points, light settings) and 62 s (12 k-points, spin-polarised) on 4 vCPUs (Intel Xeon).", "r²SCAN single point, 10 runs: from 12 s (38 atoms, 40 k-points, spin-polarised, light settings) to 67 s (76 atoms, 36 k-points, spin-polarised, light settings) on 16 vCPUs, summing to 5.3 min.", "r²SCAN relaxation (38 atoms, 81 k-points, 6 steps): 54 s on 16 vCPUs (Intel Xeon).", "r²SCAN single point with band energies (38 atoms, 81 k-points, bands at 56 k-points): 28 s on 16 vCPUs (AMD EPYC).", "Together these used 1.9 vCPU-hours."]}}